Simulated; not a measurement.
{"formula": "Sr6CaY2Cu6Ga3O21", "space_group": "Cc", "property": "orbital make-up of the electronic states", "method": {"name": "r²SCAN, with Löwdin's projections of the states", "program": "our DFT code", "known_error": "In our tests on 61 crystals, our DFT code and VASP agreed within 0.05 eV on a centre and 1 point on a share nine times in ten, but another choice of orbitals often changes a share by 10 to 60% of itself, and typically moves a centre by 0.1 eV, or by 0.3 for an early metal's d and 0.7 for a metal's p."}, "notes": ["Our DFT code projects the states on free atoms' orbitals, made orthogonal by Löwdin's method, and our own script averages over energy, so counts and shares are approximate.", "A shell's centre is the mean energy of the middle 80% of its filled states, over all its element's atoms, and its marks are the means around their 10% and 90% points. Its count includes its share of the bonds, so a formally empty shell has one too.", "What a shell has below the lowest energy that is counted, as in the 2s bands of N, O and F, is left out, so its count can be short.", "Energies are from the Fermi level, and states are counted down to −12 eV, or −17 for Ga 4s. A shell may have gaps between its marks, so its centre is a mean and needn't be a level. Weight in a distant band can pull a mark far out, and the centre too.", "Densities of states are of both spins, and are converged to about 5%, except beside narrow peaks and in dips. Those at the Fermi level are averaged over about 0.1 eV, so beside a steep edge they take in its tail.", "The rest of the states lies in shells that aren't named, such as most elements' outer s, or in no orbital, as between the atoms. Most metals' empty p shells aren't projected on, so their neighbours' counts and shares take in part of that weight.", "The empty d shells of Sr and Ca are projected on for the shares, and not for the counts.", "The d shells of Sr, Ca and Y are wide enough to take in part of the neighbours' states, so their weight in the filled states and at the Fermi level can be too high.", "The remaining notes are on the crystal's structure and ground state.", "Without a U, r²SCAN can turn an insulating oxide or halide with moments into a metal.", "r²SCAN can give a metal moments that are too large, or that the real one lacks, and can choose the wrong order."], "caution": "The crystal's structure or ground state is in some doubt; see the notes after the results.", "values": {"filled_shells": {"Y 4d": {"electrons_per_atom": 1.2, "centre_eV": -3.67, "lower_mark_eV": -5.8, "upper_mark_eV": -1.5}, "Cu 3d": {"electrons_per_atom": 9.2, "centre_eV": -2.65, "lower_mark_eV": -5.1, "upper_mark_eV": -0.9}, "Ga 4s": {"electrons_per_atom": 0.5, "centre_eV": -5.74, "lower_mark_eV": -7.6, "upper_mark_eV": -3.8}, "Ga 4p": {"electrons_per_atom": 0.8, "centre_eV": -3.42, "lower_mark_eV": -4.7, "upper_mark_eV": -1.9}, "O 2p": {"electrons_per_atom": 5.1, "centre_eV": -2.79, "lower_mark_eV": -5.5, "upper_mark_eV": -1.1}}, "states_at_the_fermi_level_per_eV_per_atom": 0.091, "mean_states_per_eV_per_atom_in_ranges_from_the_fermi_level": {"−1.5 to 0 eV": 0.81, "−0.3 to 0 eV": 0.13, "0 to 0.3 eV": 0.078, "0 to 1.5 eV": 0.076}, "shares_at_the_fermi_level_percent": {"O 2p": 50, "Cu 3d": 43, "the rest": 6}, "states_at_the_fermi_level_per_eV_per_atom_of_its_element": {"Sr 4d": 0.002, "Ca 3d": 0.003, "Y 4d": 0.006, "Cu 3d": 0.25, "Ga 4s": 0.0, "Ga 4p": 0.001, "O 2p": 0.084}}, "structure": {"cell": {"a": 23.617, "b": 5.434, "c": 16.019, "beta": 103.06}, "sites": [["Sr", "4a", 0, 0.2354, 0], ["Sr", "4a", 0.0002, 0.2354, 0.6676], ["Sr", "4a", 0.0018, 0.2379, 0.3343], ["Sr", "4a", 0.301, 0.2622, 0.4342], ["Sr", "4a", 0.3023, 0.2643, 0.1009], ["Sr", "4a", 0.3027, 0.2649, 0.7682], ["Ca", "4a", 0.1514, 0.2499, 0.3836], ["Y", "4a", 0.1513, 0.2499, 0.0489], ["Y", "4a", 0.1514, 0.2501, 0.7182], ["Cu", "4a", 0.0791, 0.2507, 0.1933], ["Cu", "4a", 0.079, 0.2511, 0.5254], ["Cu", "4a", 0.0795, 0.2497, 0.8595], ["Cu", "4a", 0.2233, 0.2503, 0.9074], ["Cu", "4a", 0.2236, 0.249, 0.2415], ["Cu", "4a", 0.2236, 0.2491, 0.5736], ["Ga", "4a", 0.401, 0.18, 0.3149], ["Ga", "4a", 0.4015, 0.1798, 0.9816], ["Ga", "4a", 0.4015, 0.1796, 0.6486], ["O", "4a", 0.0848, 0.493, 0.946], ["O", "4a", 0.0847, 0.4921, 0.776], ["O", "4a", 0.088, 0.4991, 0.1121], ["O", "4a", 0.0878, 0.0035, 0.7781], ["O", "4a", 0.0877, 0.0068, 0.9474], ["O", "4a", 0.0895, 0.0018, 0.6134], ["O", "4a", 0.213, 0.4984, 0.6545], ["O", "4a", 0.215, 0.4932, 0.9899], ["O", "4a", 0.2149, 0.4967, 0.8205], ["O", "4a", 0.2146, -0.0005, 0.6543], ["O", "4a", 0.218, 0.0082, 0.8204], ["O", "4a", 0.218, 0.0068, 0.9904], ["O", "4a", 0.3268, 0.2865, 0.2681], ["O", "4a", 0.3272, 0.288, 0.6032], ["O", "4a", 0.3281, 0.293, 0.9356], ["O", "4a", 0.4013, 0.1355, 0.099], ["O", "4a", 0.4007, 0.1359, 0.4322], ["O", "4a", 0.4021, 0.1358, 0.7661], ["O", "4a", 0.4759, 0.2863, 0.9857], ["O", "4a", 0.4754, 0.2884, 0.651], ["O", "4a", 0.4746, 0.2929, 0.3182]], "relaxed_in": "r²SCAN", "starting_structure": "a calculated one from the Materials Project"}, "ground_state": {"method": "r²SCAN", "program": "our DFT code", "energy_above_hull_meV_per_atom": 3, "magnetic_order": "antiferromagnetic", "kind_of_order_is_decided_in_this_method": false}, "notes_on_the_results": {"notes": ["Within 1.5 eV of the Fermi level the density of states, per eV and atom and averaged over about 0.1 eV, is highest (1.85) at −1.35 eV. It stays above half of that from −1.88 to −0.93 eV, which reaches beyond those 1.5 eV. Within 1.5 eV of the Fermi level it is lowest (0.043) at +0.35 eV.", "The remaining notes are on the crystal's structure and ground state.", "The magnetic order is undecided, since the lowest states are too close to rank with confidence."]}, "run_times": {"this_property": ["Our DFT code, r²SCAN single point with density of states, 2 runs (78 atoms, 147 k-points, 845-point k-mesh for the density of states, spin-polarised): 2.9 to 4.6 h each on 32 vCPUs (Intel Xeon).", "Of these, the runs added for the analysis of the shells (methods run: r²SCAN) used 94 vCPU-hours.", "Of these, the runs added for the analysis of the Fermi level (methods run: r²SCAN) used 147 vCPU-hours.", "A calculation may also rest on runs that weren't added for it."]}}